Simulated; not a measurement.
{"formula": "YCoIr", "space_group": "Imma", "property": "plasma frequency and Fermi velocity", "method": {"name": "r²SCAN", "program": "The DFT code and BoltzTraP2 26.3.1", "known_error": "In our tests on 28 metals, its plasma frequencies missed the measured ones by 13% in the median and were mostly too high, most of all in the magnets Fe and FeSn, at 1.7 and 2.6 times the measured."}, "notes": ["BoltzTraP2 interpolated the bands from 865 irreducible k-points. The sums over the Fermi surface are at 300 K, without spin–orbit coupling. The plasma frequency is Drude's, unscreened. All electrons are taken to have one mean free path λ, which isn't calculated. Correlations that make electrons heavier are left out.", "These are the figures of the magnetic order that is given, and can change much with that order.", "The remaining notes are on the crystal's structure and ground state.", "r²SCAN puts the magnetic metals Cr, Fe and Co too low in energy beside many of their compounds, so one that has been made can seem unstable, most of all where that element is among its competing phases.", "r²SCAN can give a metal moments that are too large, or that the real one lacks, and can choose the wrong order."], "values": {"plasma_frequency_eV": 3.62, "rms_fermi_velocity_1e5_m_per_s": 3.82, "resistivity_times_mean_free_path_1e-16_ohm_m2": 16.2, "lowest_plasma_frequency_eV": 3.47, "highest_plasma_frequency_eV": 3.7, "resistivity_times_mean_free_path_along_best_axis_1e-16_ohm_m2": 16.1, "resistivity_times_mean_free_path_along_worst_axis_1e-16_ohm_m2": 16.4, "spin_polarisation_of_current_percent": 23}, "structure": {"cell": {"a": 5, "b": 5.575, "c": 7.234}, "sites": [["Y", "4e", 0, 0.25, 0.6196], ["Co", "4c", 0.25, 0.25, 0.25], ["Ir", "4a", 0, 0, 0]], "relaxed_in": "r²SCAN", "starting_structure": "a calculated one from the Alexandria database"}, "ground_state": {"method": "r²SCAN", "program": "dft", "energy_above_hull_meV_per_atom": 7, "magnetic_order": "ferromagnetic"}, "notes_on_the_results": {"notes": ["The plasma frequency is 3.70 eV along c, 3.67 along b and 3.47 along a, with a root mean square of 3.62.", "The resistivity times λ is 16.1 × 10⁻¹⁶ Ω m² along c, 16.3 along b and 16.4 along a, with a harmonic mean of 16.2.", "The mean plasma frequency is 2.84 eV for the majority spin and 2.24 eV for the minority spin, which add in squares. In these sums the two spins have 0.17 and 0.40 states per eV and atom, with root-mean-square velocities of 5.47 and 2.83 × 10⁵ m/s. With one relaxation time, the current's spin polarisation is 23%, in favour of the majority spin."]}, "run_times": {"this_property": ["r²SCAN single point with band energies, 6 runs (6 atoms, 1,024 k-points, spin-polarised): from 14 s (bands at 125 k-points) to 25 s (bands at 320 k-points) on 16 vCPUs (AMD EPYC), summing to 1.9 min.", "BoltzTraP2, band interpolation and Boltzmann transport, 3 runs (6 atoms, 12 bands): from 6 s (125 irreducible k-points) to 11 s (865 irreducible k-points) on 4 vCPUs (AMD EPYC), summing to 25 s.", "Together these used 32 vCPU-minutes."]}}